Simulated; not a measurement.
{"formula": "Li7Co3Mn2O12", "space_group": "C2/m", "property": "refractive index and optical absorption", "method": {"name": "r²SCAN+U by independent particles, moved to HSE06's gap, without excitons, local fields, phonons or spin–orbit coupling", "program": "dft", "known_error": "In our test on pyrite, in which so large a shift was set by d levels, this method put the edge of absorption over 1 eV too high."}, "notes": ["In a magnet one shift for all transitions is crude, and those within an ion's own shell, which colour many such crystals, are missing.", "The onsets share the error of HSE06's gap. In our tests on 44 magnetic insulators of 3d metals, HSE06 missed the measured gap, mostly an edge of absorption, by 0.7 eV on average, and was usually too wide.", "Coordinates of k are in the reciprocal axes of the conventional cell.", "The remaining notes are on the crystal's structure and ground state.", "In our tests on oxides, the gap in r²SCAN with a U missed measured ones by 0.5 eV on average, and was about as often too wide as too narrow.", "r²SCAN+U can choose the wrong magnetic order, or give one to a crystal that really has none."], "caution": "Some of these results are doubtful; see the notes after them.", "values": {"refractive_index_at_long_wavelengths": 2.21, "electronic_permittivity": 4.88, "refractive_index_at_589_nm": 2.3, "refractive_index_at_589_nm_by_polarisation": {"perpendicular to the ab plane": 2.17, "along a": 2.36, "along b": 2.36}, "birefringence_at_long_wavelengths": 0.173, "birefringence_at_589_nm": 0.196, "abbe_number": 18, "onset_of_direct_absorption_at_1_per_μm_eV": 3.75, "onset_above_band_gap_eV": 0.17, "onset_of_direct_absorption_at_10_per_μm_eV": 4.35, "direct_absorption_at_589_nm_per_μm": 0, "efficiency_of_an_ideal_solar_cell_0.5_μm_thick_by_direct_absorption_percent": 0.3}, "structure": {"cell": {"a": 4.886, "b": 8.463, "c": 9.52, "beta": 99.85}, "sites": [["Li", "2a", 0, 0, 0], ["Li", "4i", 0.2439, 0, 0.7483], ["Li", "8j", 0.2478, 0.1639, 0.2516], ["Co", "2d", 0, 0.5, 0.5], ["Co", "4h", 0, 0.1669, 0.5], ["Mn", "4g", 0, 0.3333, 0], ["O", "4i", 0.1303, 0, 0.3905], ["O", "4i", 0.3941, 0, 0.1135], ["O", "8j", 0.1306, 0.3333, 0.3918], ["O", "8j", 0.1403, 0.1781, 0.8865]], "relaxed_in": "r²SCAN+U (U = 2.3 eV on Co and 1.7 eV on Mn)", "starting_structure": "a calculated one from the Materials Project"}, "ground_state": {"method": "r²SCAN+U", "program": "dft", "energy_above_hull_meV_per_atom": 1, "magnetic_order": "ferromagnetic", "kind_of_order_is_decided_in_this_method": false}, "notes_on_the_results": {"notes": ["The shift to HSE06's gap, of 1.25 eV, is probably set by d or f levels. It would then be false for the other transitions, and this spectrum far from the real one.", "Every transition is moved up by 1.25 eV, which makes the least direct gap 3.74 eV, as in HSE06. The band gap in HSE06 is 3.58 eV, and without phonons nothing is absorbed between the two.", "The transition across r²SCAN+U's least direct gap, at a point near k = (0.24, 0.6, 0.41), is weak: its Kane energy 2|p|²/m is 0.01 eV, as a mean over polarisations. The first transition at that point whose mean Kane energy is 1 eV or more lies 1.38 eV higher.", "The polarisations' onsets lie close together: their spread, from where one reaches 1 per μm to where all do, is 0.04 eV.", "Up to 11 eV, the mean ε₂, smoothed by 0.1 eV, has peaks of 8.9 at 5.9 eV, 5.8 at 7.2 eV and 2.2 at 10.0 eV.", "If this gap lies between the filled and the empty d levels of Co, HSE06 may overstate it, since in pyrite it sets such levels over 1 eV farther apart than GW does (Zhang and Jiang, 2021, Front. Chem. 9, 747972). The onsets would then be too high, and the index too low.", "The remaining notes are on the crystal's structure and ground state.", "The magnetic order is undecided, since the lowest states are too close to rank with confidence."]}, "run_times": {"this_property": ["HSE06 single point with band energies (24 atoms, 45 k-points, bands at 10 k-points, spin-polarised): 64 s on 16 vCPUs (Intel Xeon).", "r²SCAN+U single point with independent-particle optics (24 atoms, 256 k-points, 168 bands, k·p interpolation between the k-points, spin-polarised): 2.5 min on 16 vCPUs (Intel Xeon).", "r²SCAN+U single point with independent-particle optics (24 atoms, 256 k-points, 1 k-point for the optics, 56 empty bands, spin-polarised): 77 s on 16 vCPUs (Intel Xeon).", "Together these used 77 vCPU-minutes."]}}